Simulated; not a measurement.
{"material": "amorphous SiO₂/largely crystalline HfO₂ with an oxide layer of 50% Be and 50% Sn", "family": "dipole layers between amorphous silica and largely crystalline hafnia", "design": {"dopant": "Sn", "codopant": "Be", "share": 50}, "added_cations_1e14_per_cm2": {"Be": 3.63, "Sn": 3.63}, "method": "Learned potentials made this structure. NEP89 quenched the two films, and PET-MAD relaxed them, and then, with every mass set to 25 u, melted the middle of the stack at 5000 K, held it at 3200 K for 4.5 ps, cooled it to 1400 K in 9 ps and then to 100 K, and relaxed it. r²SCAN at 500 eV (PAW, Γ point, dipole correction) then relaxed it for up to 12 steps, towards 0.12 eV/Å. Atoms tagged 0 stayed where the potentials put them, and those tagged 2 moved as one body. The undoped stacks' and crystalline oxides' values were calculated beforehand in the DFT code, with the same PAW files. A threshold shift is the vacuum step of a blank, which is the same stack with a layer of HfO₂, less this stack's.", "check_against_measurements": "This method missed its check: for six elements, differences between mean shifts were 0.32 V off, where 0.25 was allowed and predicting no change gives 0.44. That supports a large change's direction, and not its size. The other quantities are unchecked. No measured shift was compared for Be. No measured shift was compared for Sn.", "limits": "There is no silicon channel, gate metal or fixed charge, and the layer was put at the interface by hand. The potentials have no explicit long-range electrostatics. PET-MAD's energies favour large dipoles more than r²SCAN's do, so it probably exaggerates differences between layers. The slab's free faces can set its gap. The melt's height is fixed by an assumed volume for each oxide, which the added thickness mostly repeats.", "note": "This is one small glass. Its step scatters from glass to glass by 0.6 to 1.2 V, depending on the layer, so only the mean of many is a prediction. A state's shares are as the DFT code divides it among the atoms, and another division would give other shares.", "zero_of_the_shifts": "The blank only adds HfO₂ to HfO₂, which should shift nothing, yet its vacuum step lies 0.26 ± 0.05 V from that of the stack with no layer, for an unknown cause. So the zero of these shifts is unsure by about that much, and those from the blank were mostly more negative than the measured ones.", "threshold_shift_of_all_cells_V": {"mean": -0.002, "standard_error": 0.074, "cells": 120, "mean_from_the_stack_with_no_layer": 0.257}, "r2SCAN": {"vacuum_step_hafnia_less_silica_eV": -1.786, "slab_gap_eV": 3.583, "highest_filled_state_shares": {"O": 0.95, "Si": 0.01, "Hf": 0.03, "Be": 0.02, "Sn": 0.0}, "lowest_empty_state_shares": {"O": 0.6, "Si": 0.05, "Hf": 0.05, "Be": 0.01, "Sn": 0.3}, "threshold_shift_V": -0.119, "largest_force_left_eV_per_angstrom": 0.137, "dopants": {"Be": {"effective_coordination_number": 3.13, "oxygen_bond_angstrom": 1.573, "share_of_its_oxygens_on_Si": 0.27, "share_of_its_oxygens_on_Hf": 0.73}, "Sn": {"effective_coordination_number": 5.03, "oxygen_bond_angstrom": 2.021, "share_of_its_oxygens_on_Si": 0.72, "share_of_its_oxygens_on_Hf": 0.5}}, "Si_O_Si_bridges": 40, "oxygens_on_one_Si": 16, "O_O_bonds": 0}, "structure_from_the_learned_potentials": {"cell_angstrom": [10.5, 10.5, 29.0], "elements": "O O O O O Si O Si O O O O Si O Si O Si O Si O O O O Si O Si Si Si O Si O O O Si O Si Si O Si Si O O Si O O Si O Si O O O O O O O Si Si O O O O Si O O O O O O Si O O Si O Hf O O O O Hf Hf O O Hf O O Hf O O Hf O Hf O O O O O Hf O Hf O O O O O O O Hf O O O Hf Hf Hf O O Hf O Hf Hf O O O Hf Hf Hf O O O O O O Hf Hf Hf O O Hf O O O O O O Hf Be O O Sn O Be O O Sn Be Sn O O Sn O O O Be O O", "tags": "00010111010101100110000000010110111000000010110111001100010111111011110112222121121122112121222212112222122121122112121222111122211211121111121211111111111111111111", "positions_angstrom": [[1.98, 3.914, 8.197], [7.871, 2.614, 8.314], [5.545, 5.747, 6.818], [5.298, 8.165, 10.752], [4.013, 0.08, 6.238], [2.331, 1.255, 12.424], [3.783, 6.245, 9.776], [2.143, 4.154, 11.484], [9.98, 6.447, 5.437], [1.705, 2.675, 11.956], [4.756, 4.007, 8.586], [6.132, 0.831, 11.712], [0.583, 4.335, 8.926], [7.254, 9.673, 10.023], [3.77, 7.613, 10.65], [0.914, 9.46, 9.176], [7.845, 2.907, 6.699], [9.664, 2.6, 13.91], [2.328, 10.116, 9.66], [8.814, 4.104, 6.178], [8.344, 1.584, 5.864], [6.611, 7.559, 8.496], [1.002, 4.284, 5.783], [5.262, 9.753, 6.854], [1.362, 9.98, 6.662], [8.335, 0.04, 6.386], [10.143, 5.045, 6.277], [8.395, 9.361, 13.944], [5.351, 8.254, 6.231], [8.311, 2.553, 14.828], [7.021, 9.445, 14.722], [2.798, 0.661, 8.49], [2.163, 5.076, 12.799], [7.559, 0.237, 11.224], [1.34, 0.5, 13.427], [9.176, 7.733, 6.075], [5.084, 4.227, 7.017], [10.095, 8.07, 7.372], [2.203, 3.553, 6.608], [0.196, 9.522, 7.727], [6.27, 3.27, 6.449], [4.989, 9.603, 8.441], [7.244, 4.678, 11.464], [9.394, 0.018, 7.641], [8.558, 1.359, 10.575], [4.608, 4.86, 9.945], [2.123, 1.965, 6.303], [2.501, 6.569, 13.322], [8.368, 10.032, 12.47], [6.065, 5.276, 10.512], [6.756, 10.362, 6.726], [8.835, 9.25, 5.457], [2.981, 7.463, 12.047], [3.699, 1.534, 13.386], [10.26, 2.956, 9.099], [2.582, 0.539, 6.891], [6.294, 7.138, 6.948], [3.055, 8.705, 9.764], [7.734, 7.048, 6.267], [8.034, 5.749, 12.389], [8.351, 3.981, 10.514], [4.878, 7.008, 15.33], [7.744, 4.082, 15.062], [8.976, 1.695, 16.09], [2.516, 0.363, 11.089], [10.331, 5.324, 7.879], [3.686, 3.969, 10.954], [1.092, 4.804, 10.406], [8.756, 2.675, 9.658], [1.229, 7.09, 14.139], [3.7, 4.014, 6.2], [6.043, 8.776, 9.438], [8.698, 4.892, 19.588], [1.817, 7.355, 22.036], [5.314, 0.672, 23.563], [0.066, 0.985, 21.737], [5.313, 3.479, 23.501], [1.822, 2.648, 19.777], [8.817, 2.105, 22.031], [5.426, 0.786, 18.205], [8.996, 7.841, 13.944], [1.814, 0.672, 23.558], [3.754, 3.48, 19.27], [5.357, 9.997, 19.742], [5.318, 8.732, 23.509], [5.318, 7.356, 22.04], [4.695, 6.182, 16.71], [1.812, 10.167, 19.514], [3.567, 10.02, 23.135], [1.838, 7.577, 19.765], [0.068, 10.022, 23.133], [3.119, 5.418, 19.023], [3.566, 0.986, 21.743], [8.817, 5.919, 23.561], [5.312, 5.918, 23.563], [7.07, 8.764, 21.558], [1.482, 1.202, 18.184], [0.066, 6.238, 21.741], [8.709, 1.083, 18.141], [5.01, 7.431, 19.791], [1.815, 5.918, 23.556], [3.566, 6.239, 21.741], [1.813, 3.479, 23.496], [7.066, 6.24, 21.748], [5.084, 0.679, 15.997], [3.56, 3.508, 21.546], [0.064, 4.768, 23.125], [1.906, 8.871, 16.089], [0.066, 8.759, 21.555], [9.402, 6.265, 15.938], [10.392, 3.784, 19.516], [3.562, 4.769, 23.127], [5.315, 2.104, 22.034], [8.817, 10.087, 19.613], [3.917, 9.588, 17.694], [7.068, 10.022, 23.139], [4.535, 3.514, 17.22], [1.815, 2.104, 22.027], [7.16, 8.837, 19.357], [1.82, 8.73, 23.505], [8.815, 3.48, 23.5], [0.061, 3.51, 21.542], [3.79, 2.134, 15.855], [0.21, 8.044, 15.555], [0.027, 8.971, 19.297], [10.427, 2.489, 18.032], [7.064, 3.513, 21.548], [7.066, 0.99, 21.749], [8.818, 8.731, 23.513], [0.507, 5.431, 18.633], [7.289, 7.516, 17.934], [7.064, 4.769, 23.132], [7.057, 3.699, 19.353], [3.551, 8.931, 19.499], [8.942, 7.57, 19.884], [8.821, 0.673, 23.56], [8.844, 6.346, 18.046], [3.457, 1.657, 17.997], [5.306, 2.232, 19.853], [6.485, 3.671, 12.422], [8.731, 2.326, 19.879], [3.575, 8.762, 21.553], [3.821, 6.482, 14.25], [8.818, 7.358, 22.041], [3.365, 9.049, 16.365], [4.958, 3.38, 14.761], [6.964, 2.21, 17.942], [5.928, 4.6, 16.193], [6.348, 6.344, 14.903], [4.573, 6.035, 19.26], [10.286, 7.855, 17.624], [5.375, 4.772, 19.584], [8.261, 6.008, 14.311], [1.783, 6.162, 19.048], [5.628, 2.127, 13.126], [1.758, 1.648, 16.051], [9.75, 9.868, 14.864], [0.187, 1.172, 14.864], [10.453, 10.458, 17.747], [7.318, 4.827, 17.589], [7.101, 10.212, 17.795], [5.767, 9.802, 15.441], [4.685, 8.619, 15.497], [7.128, 1.627, 14.291]]}, "structure_after_r2SCAN": {"cell_angstrom": [10.5, 10.5, 29.0], "elements": "O O O O O Si O Si O O O O Si O Si O Si O Si O O O O Si O Si Si Si O Si O O O Si O Si Si O Si Si O O Si O O Si O Si O O O O O O O Si Si O O O O Si O O O O O O Si O O Si O Hf O O O O Hf Hf O O Hf O O Hf O O Hf O Hf O O O O O Hf O Hf O O O O O O O Hf O O O Hf Hf Hf O O Hf O Hf Hf O O O Hf Hf Hf O O O O O O Hf Hf Hf O O Hf O O O O O O Hf Be O O Sn O Be O O Sn Be Sn O O Sn O O O Be O O", "tags": "00010111010101100110000000010110111000000010110111001100010111111011110112222121121122112121222212112222122121122112121222111122211211121111121211111111111111111111", "positions_angstrom": [[1.98, 3.914, 8.197], [7.871, 2.614, 8.314], [5.545, 5.747, 6.818], [5.321, 8.153, 10.746], [4.013, 0.08, 6.238], [2.175, 1.275, 12.331], [3.722, 6.252, 9.787], [2.098, 4.169, 11.458], [9.98, 6.447, 5.437], [1.58, 2.703, 11.867], [4.756, 4.007, 8.586], [5.966, 0.89, 11.521], [0.583, 4.335, 8.926], [7.233, 9.728, 9.946], [3.792, 7.602, 10.694], [0.914, 9.46, 9.176], [7.845, 2.907, 6.699], [9.441, 2.6, 13.634], [2.325, 10.109, 9.646], [8.814, 4.104, 6.178], [8.344, 1.584, 5.864], [6.611, 7.559, 8.496], [1.002, 4.284, 5.783], [5.262, 9.753, 6.854], [1.362, 9.98, 6.662], [8.335, 0.04, 6.386], [10.143, 5.045, 6.277], [8.183, 9.415, 13.826], [5.351, 8.254, 6.231], [8.1, 2.576, 14.564], [6.811, 9.486, 14.586], [2.798, 0.661, 8.49], [2.124, 5.047, 12.798], [7.44, 0.328, 11.127], [1.13, 0.499, 13.249], [9.176, 7.733, 6.075], [5.084, 4.227, 7.017], [10.095, 8.07, 7.372], [2.203, 3.553, 6.608], [0.196, 9.522, 7.727], [6.27, 3.27, 6.449], [4.989, 9.603, 8.441], [7.22, 4.726, 11.335], [9.394, 0.018, 7.641], [8.476, 1.461, 10.585], [4.55, 4.868, 9.925], [2.123, 1.965, 6.303], [2.389, 6.549, 13.336], [8.204, 10.115, 12.381], [6.002, 5.317, 10.454], [6.756, 10.362, 6.726], [8.835, 9.25, 5.457], [3.118, 7.398, 12.148], [3.525, 1.564, 13.289], [10.26, 2.956, 9.099], [2.582, 0.539, 6.891], [6.294, 7.138, 6.948], [3.045, 8.709, 9.854], [7.734, 7.048, 6.267], [7.92, 5.842, 12.263], [8.374, 4.117, 10.391], [4.694, 7.04, 15.383], [7.558, 4.107, 14.829], [8.768, 1.731, 15.831], [2.479, 0.401, 11.035], [10.331, 5.324, 7.879], [3.659, 3.962, 10.961], [1.084, 4.859, 10.384], [8.748, 2.737, 9.643], [1.005, 7.104, 13.904], [3.7, 4.014, 6.2], [6.041, 8.777, 9.423], [8.476, 4.878, 19.354], [1.566, 7.323, 21.728], [5.063, 0.64, 23.256], [-0.185, 0.954, 21.429], [5.062, 3.448, 23.193], [1.578, 2.646, 19.5], [8.566, 2.073, 21.723], [5.151, 0.827, 17.963], [8.758, 7.89, 13.828], [1.563, 0.641, 23.251], [3.51, 3.56, 18.982], [5.082, 10.016, 19.474], [5.067, 8.701, 23.202], [5.067, 7.324, 21.732], [4.705, 6.296, 16.823], [1.561, 10.171, 19.283], [3.316, 9.989, 22.827], [1.594, 7.558, 19.467], [-0.183, 9.991, 22.825], [2.888, 5.448, 18.594], [3.315, 0.955, 21.435], [8.566, 5.888, 23.253], [5.061, 5.887, 23.255], [6.82, 8.732, 21.25], [1.274, 1.192, 17.927], [-0.185, 6.207, 21.433], [8.457, 1.072, 17.854], [4.8, 7.441, 19.405], [1.564, 5.887, 23.249], [3.315, 6.208, 21.433], [1.562, 3.448, 23.188], [6.815, 6.208, 21.44], [4.825, 0.722, 15.758], [3.309, 3.477, 21.238], [-0.187, 4.737, 22.818], [1.693, 8.958, 15.765], [-0.185, 8.728, 21.247], [9.25, 6.228, 15.723], [10.16, 3.76, 19.223], [3.312, 4.737, 22.819], [5.064, 2.073, 21.726], [8.537, 10.068, 19.301], [3.568, 9.719, 17.448], [6.817, 9.99, 22.831], [4.308, 3.584, 16.898], [1.564, 2.072, 21.72], [6.883, 8.809, 19.032], [1.569, 8.699, 23.197], [8.564, 3.449, 23.192], [-0.19, 3.478, 21.235], [3.551, 2.185, 15.568], [0.006, 8.074, 15.33], [-0.215, 8.99, 19.033], [10.204, 2.464, 17.752], [6.814, 3.482, 21.24], [6.816, 0.958, 21.442], [8.567, 8.7, 23.205], [0.265, 5.42, 18.357], [7.153, 7.551, 17.577], [6.814, 4.738, 22.824], [6.821, 3.71, 19.076], [3.314, 8.91, 19.217], [8.694, 7.561, 19.596], [8.57, 0.642, 23.252], [8.673, 6.33, 17.806], [3.221, 1.769, 17.712], [5.061, 2.267, 19.563], [6.556, 3.622, 12.254], [8.494, 2.302, 19.579], [3.324, 8.731, 21.246], [3.476, 6.422, 14.536], [8.567, 7.327, 21.733], [3.128, 9.158, 16.095], [4.765, 3.447, 14.483], [6.716, 2.232, 17.644], [5.778, 4.56, 15.952], [6.075, 6.328, 14.749], [4.454, 6.095, 18.53], [10.134, 7.847, 17.378], [5.156, 4.816, 19.196], [8.043, 6.053, 14.172], [1.552, 6.172, 18.702], [5.448, 2.205, 12.906], [1.529, 1.69, 15.798], [9.548, 9.907, 14.711], [-0.04, 1.207, 14.643], [10.222, 10.458, 17.488], [7.175, 4.826, 17.322], [6.796, 10.224, 17.506], [5.568, 9.861, 15.301], [4.506, 8.65, 15.384], [6.879, 1.65, 14.131]]}, "run_times": ["melt and quench of 2 cells with the learned potential PET-MAD, 64 runs (164 atoms): 2,167 to 7,486 s each on 4 vCPUs (AMD EPYC, Intel Xeon).", "r²SCAN relaxation, 128 runs (164 atoms): 135 to 988 s each on 16 vCPUs (AMD EPYC, Intel Xeon).", "HSE06 single point, 4 runs (164 atoms): 730 to 1,393 s each on 16 vCPUs (AMD EPYC, Intel Xeon)."]}